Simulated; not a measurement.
{"formula": "HfO2", "space_group": "Pca2_1", "property": "point defect", "of": {"defect": "Mg on Hf's site"}, "method": {"name": "DD-RSH-CAM supercell at one k-point, with the atoms relaxed from where r²SCAN left them after a search in PBEsol, and corrected for its size, with r²SCAN's changes of energy in a larger supercell of 192 atoms", "program": "VASP 6.6.1, with our DFT code for the band gap and the permittivities, and pydefect 0.10.1 for the correction", "known_error": "This sort of defect wasn't checked systematically, but donors' levels deeper than 0.1 eV were 0.4 eV from measured ones on average, and anion vacancies' 0.2 eV; those tests had no larger supercell and no relaxation in the hybrid. This method failed a later check on impurities of many sorts, though it would have passed without the cases in Ge. It missed 6 of 24 measured levels, and we allowed at most a fifth. With each missed one put at a band edge, it was off by 19% of the gap on average, and a guess of mid-gap by 28%. That leaves out 82 more, which it hadn't settled or hadn't been run for. Of the 17 in hosts other than Ge it missed 3, and was off by 14%, against that guess's 25%."}, "notes": ["Charges from +2 to −2 were calculated, in a supercell of 96 atoms whose images lie 10.5 Å apart. There, at one mean-value k-point, away from Γ, VASP relaxed 49 defect structures with PBEsol, and then, with r²SCAN, the best at each charge that the defect held. A relaxation stops, often at its first step in the second functional, once it is predicted to gain under 4 meV more in the first or 8 meV in the second, and that gain is counted. One that runs out of steps may have up to 50 meV left. The size correction (after Kumagai and Oba) uses a static permittivity of 19 to 24 by axis.", "The remaining notes are on the crystal's structure and ground state.", "The gap in r²SCAN is typically 20 to 30% too narrow, by our tests."], "caution": "Some of these results are doubtful; see the notes after them.", "structure": {"cell": {"a": 5.247, "b": 5.031, "c": 5.06}, "sites": [["Hf", "4a", 0.0325, 0.233, 0], ["O", "4a", 0.133, 0.43, 0.3602], ["O", "4a", 0.2321, 0.9611, 0.7499]], "relaxed_in": "r²SCAN", "starting_structure": "a calculated one from the Materials Project"}, "values": {"host_band_gap_eV": 7.19, "stable_charges": [2, 1, 0, -2], "transition_levels": [{"charges": "+2/+1", "above_valence_band_eV": 0.58, "below_conduction_band_eV": 6.61}, {"charges": "+1/0", "above_valence_band_eV": 1.75, "below_conduction_band_eV": 5.44}, {"charges": "0/-2", "above_valence_band_eV": 2.1, "below_conduction_band_eV": 5.09}]}, "ground_state": {"method": "r²SCAN", "program": "our DFT code", "energy_above_hull_meV_per_atom": 20, "magnetic_order": "none"}, "notes_on_the_results": {"notes": ["VASP then relaxed the perfect cell and five of the defect's structures in DD-RSH-CAM, on the same lattice. The perfect cell's atoms moved by up to 0.05 Å, which gained 0.15 eV, and the defect's structures were given the same moves beforehand. The valence-band top is the perfect cell's highest level, moved by r²SCAN's step from its k-point to the true top. The gap of 7.19 eV is DD-RSH-CAM's by our DFT code on r²SCAN's structure, plus the 0.07 eV by which relaxing widened it at the cell's k-point. These values leave out spin–orbit coupling, which narrows the ground state's gap by 0.05 eV. DD-RSH-CAM's share of exact exchange falls from 100% at short range to 21% at long range, which is the inverse of the crystal's electronic permittivity, and is half way between at 0.3 Å. Where a band edge is made of d levels whose shell isn't full, DD-RSH-CAM's gap can be far too wide: by 1 to 3 eV in the monoxides from MnO to NiO (Liu et al., 2020, J. Phys.: Condens. Matter 32, 015502). In our tests it is 0.7 eV too wide in TiO₂, whose shell is empty, and in LiCoO₂, whose cobalt has no moment, it is 6.5 eV where HSE06 gives 4.2.", "With r²SCAN, VASP also relaxed the states that are stable or nearly so in a larger supercell, of 192 atoms whose images lie 14.3 Å apart, and corrected them likewise. That changed their energies by +0.06 eV at +2, −0.09 eV at +1, −0.02 eV at 0, +0.02 eV at −1 and +0.03 eV at −2. DD-RSH-CAM wasn't run in that cell, and its energies at those charges are given the same changes.", "As the Fermi level rises through the gap, the defect's charge goes from +2 to +1, then 0, then −2. (+2/+1) lies 0.58 eV above the valence-band top and 6.61 eV below the conduction-band bottom. (+1/0) lies 1.75 eV above the valence-band top and 5.44 eV below the conduction-band bottom. (0/−2) lies 2.10 eV above the valence-band top and 5.09 eV below the conduction-band bottom. It takes more than one electron at once (negative U), and there the charge −1 lies 0.12 eV higher.", "Counting from the valence-band top, the study from r²SCAN's energies, in HSE06's gap of 6.1 eV, has (0/−2) at 1.21 eV. That puts (0/−2) 4.88 eV below HSE06's conduction-band bottom.", "At a charge of −2, it has 6 O at 2.06 to 2.27 Å, where Hf had 7 O at 2.03 to 2.29 Å. At a charge of 0, it has 7 O at 1.97 to 2.49 Å, where Hf had 7 O at 2.03 to 2.29 Å, and lies 0.3 Å off the site, and one O atom has moved 1.0 Å off its site. At a charge of +1, with one unpaired electron and 78% of the atoms' spin on one O, it has 7 O at 1.97 to 2.37 Å, where Hf had 7 O at 2.03 to 2.29 Å, and lies 0.3 Å off the site, and one O atom has moved 1.0 Å off its site. At a charge of +2, with two unpaired electrons and 74% of the atoms' spin on two O, it has 6 O at 1.95 to 2.35 Å, where Hf had 7 O at 2.03 to 2.29 Å, and lies 0.3 Å off the site, and one O atom has moved 1.3 Å off its site.", "The defect's own relaxation in DD-RSH-CAM gained 0.46 eV at +2, 0.79 eV at +1, 0.08 eV at 0, 0.11 eV at −1 and 0.03 eV at −2.", "The following capture's numbers are only for information, and aren't settled, since one of its two states isn't counted as stable. At a charge of 0 the defect can capture an electron from the conduction-band bottom, which frees 4.97 eV. The atoms then move, by 5.9 amu^½ Å in mass-weighted distance, and give 4.49 eV to phonons, so the emission peaks at 0.48 eV. Of that relaxation, 0.30 eV is the correction for the cell's size, mostly for the ions' polarisation beyond it. The motion and its forces are only those within the cell. By the forces that set off that motion, the phonons' mean energy is 50 meV, and so the Huang–Rhys factor is 90. That makes the band 1.12 eV wide at half its height in the cold, and 1.29 eV at 300 K. The two states' parabolas cross 0.01 eV up, which is the classical barrier to capture without light. Any error in DD-RSH-CAM's gap passes into these energies. This capture is at the level (0/−1), 2.22 eV above the valence-band top and 4.97 eV below the conduction-band bottom. That isn't among the levels above, since the state at a charge of −1 misses being stable by 0.12 eV where it comes nearest. In that state, with one unpaired electron and 79% of the atoms' spin on one O, it has 6 O at 2.09 to 2.20 Å, where Hf had 7 O at 2.03 to 2.29 Å.", "Each charge's spin was chosen in PBEsol, at a k-point that splits degenerate levels, so a higher one may be the true one. This Mg has no valence electron left to give once the defect's charge is −2, so at 0 the further holes are on the host's atoms, some of which may have formed a new bond. Only the nearest neighbours are listed, so longer bonds may be left out.", "The study in r²SCAN doesn't count a charge of +2 or +1, since a carrier is too loosely held there. By that study one hole traps itself in the perfect crystal, and gains 0.56 eV. So the last hole may belong or pass to the host, and those charges may not be stable.", "The remaining notes are on the crystal's structure and ground state.", "The crystal lies 20 meV per atom above another structure of this formula, a measured one (COD 1528988) in space group P2_1/c."]}, "run_times": {"this_property": ["Our DFT code, r²SCAN DFPT permittivity and Born charges with their ground state (12 atoms, 96 k-points, further k-points of its own for the field's response): 10 s on 16 vCPUs (AMD EPYC).", "Our DFT code, RPA@r²SCAN dielectric matrix at one q-point with its ground state (12 atoms, 4 k-points, 1,199 empty bands, 150 eV screening cutoff): 20 s on 16 vCPUs (AMD EPYC).", "Our DFT code, DD-RSH-CAM single point (12 atoms, 36 k-points): 30 s on 16 vCPUs (AMD EPYC).", "Our DFT code, DD-RSH-CAM's screened stand-in single point with band energies (12 atoms, 36 k-points, bands at 10 k-points): 87 s on 16 vCPUs (AMD EPYC).", "Our DFT code, r²SCAN single point (12 atoms, 96 k-points): 13 s on 4 vCPUs (AMD EPYC).", "Our DFT code, HSE06 single point with band energies (12 atoms, 36 k-points, bands at 10 k-points): 60 s on 16 vCPUs (AMD EPYC).", "Our DFT code, r²SCAN single point with band energies (12 atoms, 128 k-points, bands at 4 k-points): 17 s on 4 vCPUs (AMD EPYC).", "Our DFT code, r²SCAN DFPT Γ-point phonons, permittivity and Born charges with their ground state (12 atoms, 96 k-points, further k-points of its own for the field's response): 32 s on 16 vCPUs (AMD EPYC).", "pydefect, finite-size charge corrections, 43 runs: 2 to 4 s each on 4 vCPUs, summing to 2.0 min.", "Its runs, timed or not, include those on the perfect crystal, and the semilocal search for the defect's structures."]}}